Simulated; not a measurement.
{"formula": "Sr3Ga2Si3", "space_group": "Cmcm", "property": "Bader charges", "method": {"name": "r²SCAN, with Bader's analysis of the density", "program": "our DFT code", "known_error": "In our tests on over 100 crystals, our DFT code's and VASP's mean charges of an element differed by 0.01 e in the median, and by about 0.3 e at most, in perchlorates, where our DFT code's match a calculation with all the electrons."}, "notes": ["Sites are numbered by element in the order of the structure's list, and are given only where an element's atoms differ by 0.05 e or more.", "A Bader charge is not an oxidation state: in a salt it's usually smaller, and in an alloy it also counts how the atoms share the space.", "Our own script averages the atoms' charges, and gives any maximum of the density on a bond between two like atoms of a non-metal or metalloid to those atoms.", "Electrons between the atoms, as in an electride, count as an atom's unless the density has a maximum there."], "values": {"mean_charges_e": {"Sr": 1.32, "Ga": -0.58, "Si": -0.94}, "charges_of_unlike_sites_e": {"Sr1": 1.29, "Sr2": 1.34, "Si1": -1.17, "Si2": -0.82}, "mean_basin_volumes_Å3": {"Sr": 20.5, "Ga": 24.9, "Si": 29.6}}, "structure": {"cell": {"a": 4.265, "b": 11.764, "c": 15.948}, "sites": [["Sr", "4c", 0, 0.0297, 0.25], ["Sr", "8f", 0, 0.339, 0.0941], ["Ga", "8f", 0, 0.3715, 0.6178], ["Si", "4c", 0, 0.7456, 0.25], ["Si", "8f", 0, 0.0682, 0.053]], "relaxed_in": "r²SCAN", "starting_structure": "a calculated one from the Alexandria database"}, "ground_state": {"method": "r²SCAN", "program": "our DFT code", "energy_above_hull_meV_per_atom": 91, "magnetic_order": "none"}, "run_times": {"this_property": ["Our DFT code, r²SCAN single point with Bader charges (16 atoms, 288 k-points): 11 s on 16 vCPUs (AMD EPYC)."]}}